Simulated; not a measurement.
{"formula": "Sr2NiPd4As3", "space_group": "P-4m2", "property": "magnetic ground state among collinear orders", "method": {"name": "r²SCAN", "program": "dft", "known_error": "On metals of V to Ni other than oxides and halides in our tests, it told rightly whether a magnet has a net moment or is an antiferromagnet in 82 of 96, made strong magnets' net moments 14% too large on average, and gave moments to 13 of 22 that have no magnetic order. Its competing phases and elements may have used any of our builds. Put on one zero, their energies agreed within 0.13 meV per atom in nine of ten, but about one magnetic run in fifty ended in another state."}, "notes": ["The moments are spins alone, and a site's is that within a sphere whose radius is about 0.4 of its atom's shortest bond.", "A label such as Pd3 counts that element's sites, in the structure's order.", "Plain r²SCAN's moments in the antiferromagnetic metals that we tested were about right where the measured ones are large, but 1 to 2 μB too high where those are about 2 μB or less. Plain r²SCAN also gives moments, small or large, to many metals that have no magnetic order."], "caution": "Some of these results are doubtful; see the notes after them.", "values": {"magnetic_order": "antiferromagnetic", "kind_of_order_is_decided_in_this_method": false, "net_moment_μB_per_formula_unit": 0.0, "site_moments_μB": {"Ni": [0.84, -0.84], "Pd3": [0.07, -0.07]}, "list_of_orders": [{"order": "the ground state's order (spins opposed in none of the Ni–Ni pairs at 4.38 Å and all at 10.05 Å)", "energy_meV_per_magnetic_atom": -4.2}, {"order": "parallel spins", "energy_meV_per_magnetic_atom": 0}, {"order": "spins opposed in half of the Ni–Ni pairs at 4.38 Å and half at 10.05 Å", "energy_meV_per_magnetic_atom": 12.7}, {"order": "spins opposed in half of the Ni–Ni pairs at 4.38 Å and all at 10.05 Å", "energy_meV_per_magnetic_atom": 15.2}, {"order": "spins opposed in all of the Ni–Ni pairs at 4.38 Å and none at 10.05 Å", "energy_meV_per_magnetic_atom": 26}]}, "structure": {"cell": {"a": 4.384, "c": 10.047}, "sites": [["Sr", "2g", 0, 0.5, 0.2453], ["Ni", "1a", 0, 0, 0], ["Pd", "1c", 0.5, 0.5, 0.5], ["Pd", "1d", 0, 0, 0.5], ["Pd", "2g", 0, 0.5, 0.8816], ["As", "1b", 0.5, 0.5, 0], ["As", "2g", 0, 0.5, 0.6327]], "relaxed_in": "r²SCAN", "starting_structure": "a calculated one from the Alexandria database"}, "ground_state": {"method": "r²SCAN", "program": "dft", "energy_above_hull_meV_per_atom": 100}, "notes_on_the_results": {"notes": ["By their coarse meshes of k-points, the list's energies can be several meV off.", "The magnetic order is undecided, since the lowest states are too close to rank with confidence. One of them has a net moment of 0.9 μB per formula unit, and the values are for another. Spins are parallel out to 9.80 Å, and opposed in all of the Ni–Ni pairs at 10.05 Å and in all at 10.96 Å. The spins form alternating (001) layers, 10.0 Å apart.", "This is the lowest state found from eight collinear starts. The list's distances and energies, per Ni, are from rougher runs with fewer k-points, on the structure relaxed from parallel spins. With the full k-points, and relaxed only where that promised a gain, this state lies 2.0 meV per Ni below parallel spins. Relaxing this order promised next to no gain, so its structure is the one to which the parallel start relaxed. The list leaves out further states, from +16.1 up."]}}